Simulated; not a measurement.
{"formula": "CaCuAs", "space_group": "P6_3/mmc", "property": "point defect", "of": {"defect": "Ca on Cu's site"}, "method": {"name": "r²SCAN supercell at one k-point, searched from several starting structures in PBEsol, corrected for its size, and set against HSE06's band edges", "program": "VASP 6.6.1, with our DFT code for the band edges and the permittivity, and pydefect 0.10.1 for the correction"}, "notes": ["Charges from +1 to −1 were calculated, in a supercell of 48 atoms whose images lie 10.7 Å apart. There, at one mean-value k-point, away from Γ, VASP relaxed ten defect structures with PBEsol, and then, with r²SCAN, the best at each charge that the defect held. A relaxation stops, often at its first step in the second functional, once it is predicted to gain under 4 meV more in the first or 8 meV in the second, and that gain is counted. One that runs out of steps may have up to 50 meV left. The size correction (after Kumagai and Oba) uses a static permittivity of 20 to 22 by axis.", "Only the nearest neighbours are listed, so longer bonds may be left out."], "caution": "Some of these results are doubtful; see the notes after them.", "values": {"host_band_gap_eV": 0.52, "stable_charges": [1, 0], "transition_levels": [{"charges": "+1/0", "above_valence_band_eV": 0.49, "below_conduction_band_eV": 0.02, "kind": "shallow donor"}], "formation_energy_with_fermi_level_at_valence_band_top_eV": {"+1": 2.39, "0": 2.88}, "formation_energy_with_fermi_level_in_mid_gap_eV": 2.65, "growth_for_these_energies": {"favours_the_defect": "most", "chemical_potentials_from_elements_at_0_K_eV": {"Ca": -1.2, "Cu": 0.0}, "in_equilibrium_with": ["elemental Cu", "solid Ca₃As₂ from our own calculations"]}, "opposite_growth": {"chemical_potentials_from_elements_at_0_K_eV": {"Ca": -2.75, "Cu": -0.01}, "in_equilibrium_with": ["solid Ca₂Cu₃As₄ from our own calculations", "solid CaCu₄As₂ (structure by analogy)"], "adds_to_formation_energy_eV": 1.53}}, "structure": {"cell": {"a": 4.158, "c": 7.945}, "sites": [["Ca", "2a", 0, 0, 0], ["Cu", "2c", "1/3", "2/3", 0.25], ["As", "2d", "1/3", "2/3", 0.75]], "relaxed_in": "r²SCAN", "starting_structure": "a calculated one from the Materials Project"}, "ground_state": {"method": "r²SCAN", "program": "our DFT code", "energy_above_hull_meV_per_atom": 0, "magnetic_order": "none"}, "notes_on_the_results": {"notes": ["Aligned by the mean electrostatic potential, HSE06's valence-band top lies 0.27 eV below r²SCAN's, and its conduction-band bottom 0.12 eV above r²SCAN's, whose gap is 0.13 eV with the supercell's settings. Unless it is said below, a deep level stays put while those edges move, so its depth changes by that edge's shift.", "The level (+1/0) is shallow: no deeper state of its electron was found by a search that began in PBEsol, and a hydrogen-like model with a calculated band mass of 0.73 free-electron masses binds it by roughly 0.023 eV.", "At a charge of +1, it has 4 As at 2.69 to 2.95 Å and 3 Ca at 3.03 to 3.06 Å, where Cu had 3 As at 2.40 Å and 3 Ca at 3.12 Å, and lies 0.8 Å off the site.", "At a charge of −1 the extra electrons spread widely from each of the search's usual starting structures that settled in PBEsol, whose conduction band lies too low. So four distorted starting structures were relaxed again at a k-point where that band lies 0.09 eV higher. None gave a settled structure with those electrons localised in the gap. A DX centre isn't ruled out.", "The remaining notes are on the crystal's structure and ground state.", "In r²SCAN, a gap as narrow as this crystal's is often half the real one, or less."], "on_the_method": {"known_error": "This sort of defect wasn't checked systematically, but donors' levels deeper than 0.1 eV were 0.4 eV from measured ones on average, and anion vacancies' 0.6 eV; formation energies were 0.5 eV off for Schottky and Frenkel pairs, nearly all in halides, and a like calculation of neutral oxygen vacancies was 0.8 eV off."}}, "run_times": {"this_property": ["Our DFT code, r²SCAN single point (6 atoms, 108 k-points): 4 s on 4 vCPUs (AMD EPYC).", "Our DFT code, HSE06 single point with band energies (6 atoms, 196 k-points, bands at 2 k-points): 40 s on 16 vCPUs (AMD EPYC).", "Our DFT code, r²SCAN single point with band energies (6 atoms, 196 k-points, bands at 4 k-points): 6 s on 4 vCPUs (AMD EPYC).", "Our DFT code, r²SCAN DFPT Γ-point phonons, permittivity and Born charges with their ground state (6 atoms, 256 k-points, further k-points of its own for the field's response): 41 s on 16 vCPUs (AMD EPYC).", "pydefect, finite-size charge corrections, 9 runs: 2 to 3 s each on 4 vCPUs (AMD EPYC), summing to 23 s.", "Its runs, timed or not, include those on the perfect crystal, and any on an element, but not those behind its hull of competing phases."]}}